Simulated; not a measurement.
{"formula": "RhPt6Cu5", "space_group": "Immm", "property": "Bader charges", "method": {"name": "r²SCAN, with Bader's analysis of the density", "program": "our DFT code", "known_error": "In our tests on over 100 crystals, our DFT code's and VASP's mean charges of an element differed by 0.01 e in the median, and by about 0.3 e at most, in perchlorates, where our DFT code's match a calculation with all the electrons."}, "notes": ["A Bader charge is not an oxidation state: in a salt it's usually smaller, and in an alloy it also counts how the atoms share the space.", "Our own script averages the atoms' charges, and gives any maximum of the density on a bond between two like atoms of a non-metal or metalloid to those atoms.", "Electrons between the atoms, as in an electride, count as an atom's unless the density has a maximum there.", "The values leave out spin–orbit coupling."], "values": {"mean_charges_e": {"Rh": 0.18, "Pt": -0.37, "Cu": 0.41}, "mean_basin_volumes_Å3": {"Rh": 13.7, "Pt": 16.7, "Cu": 10.1}}, "structure": {"cell": {"a": 3.851, "b": 7.347, "c": 11.606}, "sites": [["Rh", "2a", 0, 0, 0], ["Pt", "4h", 0, 0.2451, 0.5], ["Pt", "8l", 0, 0.2527, 0.1676], ["Cu", "2d", 0.5, 0, 0.5], ["Cu", "4i", 0, 0, 0.3321], ["Cu", "4j", 0.5, 0, 0.1664]], "relaxed_in": "r²SCAN", "starting_structure": "a calculated one from the Alexandria database"}, "ground_state": {"method": "r²SCAN", "program": "our DFT code", "energy_above_hull_meV_per_atom": 36, "magnetic_order": "none"}, "run_times": {"this_property": ["Our DFT code, r²SCAN single point with Bader charges (12 atoms, 540 k-points): 91 s on 4 vCPUs (Intel Xeon)."]}}